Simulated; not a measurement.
{"material": "La₀.₅Y₀.₅ScO₃/LaGaO₃ on La₀.₅Y₀.₅ScO₃(001)", "family": "junctions of perovskite oxides", "design": {"substrate": "La0.5Y0.5ScO3", "face": "001", "first": "La0.5Y0.5ScO3", "second": "LaGaO3"}, "junction": "La₀.₅Y₀.₅ScO₃/LaGaO₃ on La₀.₅Y₀.₅ScO₃(001)", "structure": "perovskite", "substrate": "La₀.₅Y₀.₅ScO₃", "face": "(001)", "method": {"program": "dft", "version": "0.2.0 for most permittivities and relaxations of superlattices", "settings": "PAW at 520 eV. Each layer is relaxed in r²SCAN as a strained bulk crystal. Its band edges are those of a dielectric-dependent hybrid, which is PBE0 with its share of exact exchange set once to the inverse of the layer's electronic permittivity in r²SCAN. r²SCAN adds the shifts from a finer k-mesh and from spin–orbit coupling. The potentials at the atoms of an r²SCAN superlattice line up the two layers, whose middles are held while the interfaces relax, and the barriers are the mean of its two interfaces'."}, "check_against_measurements": {"summary": "The barrier for holes was compared with five measured junctions (Schafranek et al., 2011; Treske et al., 2015; Baniecki et al., 2017; Kim et al., 2019; Hoffmann et al., 2026), which are too few for a verdict. Two of the five are photoemission values that their authors think 0.3 and 0.4 eV too small, and two more junctions were left out since laboratories disagree. Its mean error was 0.58 eV in a value, more than the measured values' mean size of 0.34 eV, and 0.43 eV in a change between two junctions, which beats predicting no change (0.73 eV) only through one of the five. Two barriers calculated as 1.1 eV were measured as 0.16 and 0.30 eV, and one calculated as −0.54 eV as 0.15 eV. HSE06, which hadn't been chosen beforehand, did better on the same five, with 0.37 eV in a value and 0.16 eV in a change. The barrier for electrons did worse than predicting no change, with a mean error of 1.2 eV on six junctions, whose values were derived from valence offsets and gaps, or from tunnelling fits that their authors call underestimates (Kim et al., 2017 and 2019; Cho et al., 2021). Alloys and the gaps are unchecked.", "properties": {"barrier for holes": {"bar": "missed, with too few cases, an error in a change of 0.43 eV, against a bar of 0.35 and 0.73 for predicting no change, and an error in a value of 0.58 eV, against a bar of 0.17", "least_change_taken_as_resolved": "0.75 eV"}}, "failed": {"barrier for electrons": "an error in a change of 0.83 eV, against a bar of 0.13 and 0.27 for predicting no change"}}, "warnings": "An alloy is one small ordered cell, the interfaces are undoped, and the atoms don't vibrate. Whether a layer could be grown, or would relax its strain, separate or take another structure, is untested. Each bulk layer keeps a centre of inversion, so a ferroelectric is calculated unpolarised. The superlattice's free planes can polarise. In five junctions with a titanate, barring their moves in the plane changed the r²SCAN line-up by up to 0.05 eV. Relaxed in the DFT code's r²SCAN, eleven alloys' lattice constants lay from 0.1% below to 0.8% above the interpolated ones, so an alloy's strains can be out by that much. Two B cations in equal amounts are in rock-salt order, whose gap may be far from a random alloy's. The layers share an AO plane at one interface and a BO₂ plane at the other, and the barriers are the mean of the two. Those planes leave no charge even where the cations' valences differ, so any electron gas is left out.", "definitions": "The barrier for electrons is the second layer's conduction edge less the first's, and that for holes is the first's valence edge less the second's. Of the four methods, the last is the result, and the only one that the check against measurements speaks of. The substrate only sets the lattice in the plane. Strain is positive under tension, against a lattice that in an alloy is interpolated linearly between calculated ones.", "barriers_from_the_first_layer_into_the_second_eV": {"r²SCAN": {"electrons": -0.475, "holes": -0.044}, "HSE06": {"electrons": -0.803, "holes": 0.003}, "dielectric-dependent hybrid": {"electrons": -0.846, "holes": -0.04}, "that hybrid with spin–orbit coupling": {"electrons": -0.847, "holes": -0.027}}, "calculated_alignment": "between straddling and staggered, as one barrier is under 0.1 eV", "layers": [{"material": "La₀.₅Y₀.₅ScO₃", "is_an_ordered_model_of_an_alloy": true, "strains_along_the_cell_vectors_in_the_plane_percent": [0.0, 0.0], "principal_strains_in_the_plane_percent": [0.0, 0.0], "strain_along_the_growth_percent": 0.28, "mean_bonds_A": {"Sc–O": 2.104}, "mean_B_O_B_angles_degrees": {"in the plane": 145.0, "across the plane": 142.2}, "electronic_permittivity_r2scan": 4.5, "share_of_exact_exchange": 0.222, "orbitals_of_the_edges_r2scan": {"valence": {"O 2p": 0.952, "La 5p": 0.012, "La 5d": 0.012, "Y 4d": 0.015}, "conduction": {"O 2p": 0.038, "Sc 3d": 0.688, "La 5d": 0.098, "La 4f": 0.153, "Y 4d": 0.023}}, "gap_eV": {"r²SCAN": 4.562, "HSE06": 5.861, "dielectric-dependent hybrid": 6.325, "that hybrid with spin–orbit coupling": 6.313}, "structure_before_relaxing_A": {"symbols": ["O", "O", "O", "O", "O", "O", "O", "O", "O", "O", "O", "O", "Sc", "Sc", "Sc", "Sc", "La", "Y", "La", "Y"], "cell": [[5.653, 0.0, 0.0], [0.0, 5.653, 0.0], [0.0, 0.0, 7.995]], "positions": [[1.271925, 1.554575, -0.199864], [4.098425, 1.271925, 0.199864], [1.554575, 4.381075, -0.199864], [4.381075, 4.098425, 0.199864], [0.282666, 0.0, 1.99875], [2.543834, 2.8265, 1.99875], [1.271925, 1.554575, 4.197364], [4.098425, 1.271925, 3.797636], [1.554575, 4.381075, 4.197364], [4.381075, 4.098425, 3.797636], [-0.282666, 0.0, 5.99625], [3.109166, 2.8265, 5.99625], [0.0, 0.0, 0.0], [2.8265, 2.8265, 0.0], [0.0, 0.0, 3.9975], [2.8265, 2.8265, 3.9975], [2.8265, 0.0, 1.99875], [0.0, 2.8265, 1.99875], [2.8265, 0.0, 5.99625], [0.0, 2.8265, 5.99625]]}, "structure_after_relaxing_A": {"symbols": ["O", "O", "O", "O", "O", "O", "O", "O", "O", "O", "O", "O", "Sc", "Sc", "Sc", "Sc", "La", "Y", "La", "Y"], "cell": [[5.653, 0.0, 0.0], [0.0, 5.653, 0.0], [0.0, 0.0, 8.017185]], "positions": [[1.106468, 1.728675, 7.497198], [3.967529, 1.140489, 0.43482], [1.685471, 4.512511, 7.582365], [4.546532, 3.924325, 0.519987], [0.558162, 0.320063, 2.004296], [2.11517, 2.987919, 2.004296], [1.106468, 1.728675, 4.52858], [3.967529, 1.140489, 3.573772], [1.685471, 4.512511, 4.443413], [4.546532, 3.924325, 3.488605], [5.094838, -0.320063, 6.012889], [3.53783, 2.665081, 6.012889], [-0.0, -0.0, 0.0], [2.8265, 2.8265, 0.0], [-0.0, -0.0, 4.008592], [2.8265, 2.8265, 4.008592], [2.876827, -0.260937, 2.004296], [-0.089984, 2.540312, 2.004296], [2.776173, 0.260937, 6.012889], [0.089984, 3.112688, 6.012889]]}}, {"material": "LaGaO₃", "is_an_ordered_model_of_an_alloy": false, "strains_along_the_cell_vectors_in_the_plane_percent": [2.61, 2.61], "principal_strains_in_the_plane_percent": [2.61, 2.61], "strain_along_the_growth_percent": -2.22, "mean_bonds_A": {"Ga–O": 2.005}, "mean_B_O_B_angles_degrees": {"in the plane": 159.6, "across the plane": 154.6}, "electronic_permittivity_r2scan": 4.66, "share_of_exact_exchange": 0.215, "orbitals_of_the_edges_r2scan": {"valence": {"O 2p": 0.937, "La 5p": 0.014, "La 5d": 0.034, "La 4f": 0.01}, "conduction": {"O 2s": 0.249, "O 2p": 0.105, "Ga 4s": 0.51, "La 5s": 0.013, "La 6s": 0.08, "La 5d": 0.037, "La 4f": 0.006}}, "gap_eV": {"r²SCAN": 4.042, "HSE06": 5.062, "dielectric-dependent hybrid": 5.439, "that hybrid with spin–orbit coupling": 5.439}, "structure_before_relaxing_A": {"symbols": ["O", "O", "O", "O", "O", "O", "O", "O", "O", "O", "O", "O", "Ga", "Ga", "Ga", "Ga", "La", "La", "La", "La"], "cell": [[5.653, 0.0, 0.0], [0.0, 5.653, 0.0], [0.0, 0.0, 7.670324]], "positions": [[1.271925, 1.554575, -0.19178], [4.098425, 1.271925, 0.19178], [1.554575, 4.381075, -0.19178], [4.381075, 4.098425, 0.19178], [0.282617, 0.0, 1.917581], [2.543883, 2.8265, 1.917581], [1.271925, 1.554575, 4.026943], [4.098425, 1.271925, 3.643382], [1.554575, 4.381075, 4.026943], [4.381075, 4.098425, 3.643382], [-0.282617, 0.0, 5.752743], [3.109117, 2.8265, 5.752743], [0.0, 0.0, 0.0], [2.8265, 2.8265, 0.0], [0.0, 0.0, 3.835162], [2.8265, 2.8265, 3.835162], [2.8265, 0.0, 1.917581], [0.0, 2.8265, 1.917581], [2.8265, 0.0, 5.752743], [0.0, 2.8265, 5.752743]]}, "structure_after_relaxing_A": {"symbols": ["O", "O", "O", "O", "O", "O", "O", "O", "O", "O", "O", "O", "Ga", "Ga", "Ga", "Ga", "La", "La", "La", "La"], "cell": [[5.653, 0.0, 0.0], [0.0, 5.653, 0.0], [0.0, 0.0, 7.616791]], "positions": [[1.273412, 1.559652, 7.319408], [4.099912, 1.266848, 0.297382], [1.553088, 4.386152, 7.319408], [4.379588, 4.093348, 0.297382], [0.422188, 0.079758, 1.904198], [2.404312, 2.906258, 1.904198], [1.273412, 1.559652, 4.105778], [4.099912, 1.266848, 3.511013], [1.553088, 4.386152, 4.105778], [4.379588, 4.093348, 3.511013], [5.230812, -0.079758, 5.712593], [3.248688, 2.746742, 5.712593], [0.0, 0.0, 0.0], [2.8265, 2.8265, 0.0], [0.0, 0.0, 3.808395], [2.8265, 2.8265, 3.808395], [2.856671, -0.154486, 1.904198], [-0.030171, 2.672014, 1.904198], [2.796329, 0.154486, 5.712593], [0.030171, 2.980986, 5.712593]]}}], "superlattice": {"thicknesses_A": {"La₀.₅Y₀.₅ScO₃": 22.0, "LaGaO₃": 24.8}, "atoms_held": [1, 3, 6, 8, 11, 14, 17, 20, 23, 26, 29, 31, 34, 36, 39, 42, 45, 48, 51, 53, 56, 59, 63, 66, 70, 73, 76, 79, 82, 85, 89, 92, 95, 98, 102, 105, 108, 111, 115, 118], "structure_before_relaxing_A": {"symbols": ["O", "O", "O", "O", "O", "O", "O", "O", "O", "O", "O", "O", "O", "O", "O", "O", "O", "O", "O", "O", "O", "O", "O", "O", "O", "O", "O", "O", "O", "O", "O", "O", "O", "Sc", "Sc", "Sc", "Sc", "Sc", "Sc", "Sc", "Sc", "Sc", "Sc", "Sc", "La", "La", "La", "Y", "Y", "Y", "La", "La", "Y", "Y", "Y", "O", "O", "O", "O", "O", "O", "O", "O", "O", "O", "O", "O", "O", "O", "O", "O", "O", "O", "O", "O", "O", "O", "O", "O", "O", "O", "O", "O", "O", "O", "O", "O", "O", "O", "O", "O", "O", "O", "O", "Ga", "Ga", "Ga", "Ga", "Ga", "Ga", "Ga", "Ga", "Ga", "Ga", "Ga", "Ga", "Ga", "La", "La", "La", "La", "La", "La", "La", "La", "La", "La", "La", "La", "La"], "cell": [[5.653, 0.0, 0.0], [0.0, 5.653, 0.0], [0.0, 0.0, 46.80183]], "positions": [[1.106468, 1.728675, 46.281843], [1.106468, 1.728675, 7.497198], [1.106468, 1.728675, 15.514383], [3.967529, 1.140489, 8.452005], [3.967529, 1.140489, 16.46919], [1.685471, 4.512511, 46.36701], [1.685471, 4.512511, 7.582365], [1.685471, 4.512511, 15.59955], [4.546532, 3.924325, 8.537172], [4.546532, 3.924325, 16.554357], [0.558162, 0.320063, 2.004296], [0.558162, 0.320063, 10.021481], [0.558162, 0.320063, 18.038666], [2.11517, 2.987919, 2.004296], [2.11517, 2.987919, 10.021481], [2.11517, 2.987919, 18.038666], [1.106468, 1.728675, 4.52858], [1.106468, 1.728675, 12.545765], [1.106468, 1.728675, 20.56295], [3.967529, 1.140489, 3.573772], [3.967529, 1.140489, 11.590957], [3.967529, 1.140489, 19.608142], [1.685471, 4.512511, 4.443413], [1.685471, 4.512511, 12.460598], [1.685471, 4.512511, 20.477783], [4.546532, 3.924325, 3.488605], [4.546532, 3.924325, 11.50579], [4.546532, 3.924325, 19.522975], [5.094838, 5.332937, 6.012889], [5.094838, 5.332937, 14.030074], [3.53783, 2.665081, 6.012889], [3.53783, 2.665081, 14.030074], [3.53783, 2.665081, 22.047259], [-0.0, -0.0, 0.0], [-0.0, -0.0, 8.017185], [-0.0, -0.0, 16.03437], [2.8265, 2.8265, 8.017185], [2.8265, 2.8265, 16.03437], [-0.0, -0.0, 4.008592], [-0.0, -0.0, 12.025777], [-0.0, -0.0, 20.042962], [2.8265, 2.8265, 4.008592], [2.8265, 2.8265, 12.025777], [2.8265, 2.8265, 20.042962], [2.876827, 5.392063, 2.004296], [2.876827, 5.392063, 10.021481], [2.876827, 5.392063, 18.038666], [5.563016, 2.540312, 2.004296], [5.563016, 2.540312, 10.021481], [5.563016, 2.540312, 18.038666], [2.776173, 0.260937, 6.012889], [2.776173, 0.260937, 14.030074], [0.089984, 3.112688, 6.012889], [0.089984, 3.112688, 14.030074], [0.089984, 3.112688, 22.047259], [1.273412, 1.559652, 23.654074], [1.273412, 1.559652, 31.270865], [1.273412, 1.559652, 38.887656], [4.099912, 1.266848, 24.248839], [4.099912, 1.266848, 31.86563], [4.099912, 1.266848, 39.482421], [4.099912, 1.266848, 0.297382], [1.553088, 4.386152, 23.654074], [1.553088, 4.386152, 31.270865], [1.553088, 4.386152, 38.887656], [4.379588, 4.093348, 24.248839], [4.379588, 4.093348, 31.86563], [4.379588, 4.093348, 39.482421], [4.379588, 4.093348, 0.297382], [0.422188, 0.079758, 25.855655], [0.422188, 0.079758, 33.472446], [0.422188, 0.079758, 41.089237], [2.404312, 2.906258, 25.855655], [2.404312, 2.906258, 33.472446], [2.404312, 2.906258, 41.089237], [1.273412, 1.559652, 28.057235], [1.273412, 1.559652, 35.674026], [1.273412, 1.559652, 43.290817], [4.099912, 1.266848, 27.46247], [4.099912, 1.266848, 35.079261], [4.099912, 1.266848, 42.696052], [1.553088, 4.386152, 28.057235], [1.553088, 4.386152, 35.674026], [1.553088, 4.386152, 43.290817], [4.379588, 4.093348, 27.46247], [4.379588, 4.093348, 35.079261], [4.379588, 4.093348, 42.696052], [5.230812, 5.573242, 22.047259], [5.230812, 5.573242, 29.66405], [5.230812, 5.573242, 37.280841], [5.230812, 5.573242, 44.897632], [3.248688, 2.746742, 29.66405], [3.248688, 2.746742, 37.280841], [3.248688, 2.746742, 44.897632], [-0.0, -0.0, 23.951457], [-0.0, -0.0, 31.568248], [-0.0, -0.0, 39.185039], [2.8265, 2.8265, 23.951457], [2.8265, 2.8265, 31.568248], [2.8265, 2.8265, 39.185039], [2.8265, 2.8265, 0.0], [-0.0, -0.0, 27.759852], [-0.0, -0.0, 35.376643], [-0.0, -0.0, 42.993434], [2.8265, 2.8265, 27.759852], [2.8265, 2.8265, 35.376643], [2.8265, 2.8265, 42.993434], [2.856671, 5.498514, 25.855655], [2.856671, 5.498514, 33.472446], [2.856671, 5.498514, 41.089237], [5.622829, 2.672014, 25.855655], [5.622829, 2.672014, 33.472446], [5.622829, 2.672014, 41.089237], [2.796329, 0.154486, 22.047259], [2.796329, 0.154486, 29.66405], [2.796329, 0.154486, 37.280841], [2.796329, 0.154486, 44.897632], [0.030171, 2.980986, 29.66405], [0.030171, 2.980986, 37.280841], [0.030171, 2.980986, 44.897632]]}, "structure_after_relaxing_A": {"symbols": ["O", "O", "O", "O", "O", "O", "O", "O", "O", "O", "O", "O", "O", "O", "O", "O", "O", "O", "O", "O", "O", "O", "O", "O", "O", "O", "O", "O", "O", "O", "O", "O", "O", "Sc", "Sc", "Sc", "Sc", "Sc", "Sc", "Sc", "Sc", "Sc", "Sc", "Sc", "La", "La", "La", "Y", "Y", "Y", "La", "La", "Y", "Y", "Y", "O", "O", "O", "O", "O", "O", "O", "O", "O", "O", "O", "O", "O", "O", "O", "O", "O", "O", "O", "O", "O", "O", "O", "O", "O", "O", "O", "O", "O", "O", "O", "O", "O", "O", "O", "O", "O", "O", "O", "Ga", "Ga", "Ga", "Ga", "Ga", "Ga", "Ga", "Ga", "Ga", "Ga", "Ga", "Ga", "Ga", "La", "La", "La", "La", "La", "La", "La", "La", "La", "La", "La", "La", "La"], "cell": [[5.653, 0.0, 0.0], [0.0, 5.653, 0.0], [0.0, 0.0, 46.80183]], "positions": [[1.252778, 1.666546, 46.484126], [1.106468, 1.728675, 7.497198], [1.109961, 1.73132, 15.508592], [3.967529, 1.140489, 8.452005], [3.967634, 1.154017, 16.479375], [1.710487, 4.465648, 46.521185], [1.685471, 4.512511, 7.582365], [1.680377, 4.517694, 15.602349], [4.546532, 3.924325, 8.537172], [4.537829, 3.940372, 16.577416], [0.534219, 0.309313, 2.051205], [0.558162, 0.320063, 10.021481], [0.553283, 0.342672, 18.043436], [2.154716, 2.968651, 1.990035], [2.11517, 2.987919, 10.021481], [2.109192, 2.998347, 18.04277], [1.099211, 1.735375, 4.527212], [1.106468, 1.728675, 12.545765], [1.077496, 1.774387, 20.567774], [3.952803, 1.130997, 3.585187], [3.967529, 1.140489, 11.590957], [3.955166, 1.158001, 19.634743], [1.683199, 4.511613, 4.436009], [1.685471, 4.512511, 12.460598], [1.710067, 4.564371, 20.443432], [4.545732, 3.92229, 3.475956], [4.546532, 3.924325, 11.50579], [4.550899, 3.938849, 19.570924], [5.089012, 5.328233, 6.020672], [5.094838, 5.332937, 14.030074], [3.537899, 2.665636, 6.0116], [3.53783, 2.665081, 14.030074], [3.450107, 2.71177, 22.060142], [0.030388, -0.004338, 0.078916], [0.0, 0.0, 8.017185], [-0.001845, 0.012122, 16.038527], [2.8265, 2.8265, 8.017185], [2.823289, 2.833829, 16.038694], [-0.011709, -0.000205, 4.027407], [0.0, 0.0, 12.025777], [0.008535, 0.029114, 20.043801], [2.830758, 2.828275, 4.005169], [2.8265, 2.8265, 12.025777], [2.797654, 2.83986, 20.04691], [2.867932, 5.405471, 1.9823], [2.876827, 5.392063, 10.021481], [2.875421, 5.404804, 18.053904], [5.558608, 2.540492, 2.000477], [5.563016, 2.540312, 10.021481], [5.553115, 2.560726, 18.06393], [2.77114, 0.263102, 6.008318], [2.776173, 0.260937, 14.030074], [0.090989, 3.11047, 6.017834], [0.089984, 3.112688, 14.030074], [0.064401, 3.134636, 22.078524], [1.148572, 1.655837, 23.560711], [1.273412, 1.559652, 31.270865], [1.276981, 1.557901, 38.886557], [4.01863, 1.192118, 24.275722], [4.099912, 1.266848, 31.86563], [4.103742, 1.272911, 39.478762], [4.026541, 1.263824, 0.441028], [1.564831, 4.386656, 23.584311], [1.553088, 4.386152, 31.270865], [1.550723, 4.385827, 38.886007], [4.417894, 4.040822, 24.283428], [4.379588, 4.093348, 31.86563], [4.378171, 4.099739, 39.478358], [4.479464, 3.943571, 0.4789], [0.435791, 0.087388, 25.824244], [0.422188, 0.079758, 33.472446], [0.424921, 0.084758, 41.087962], [2.399075, 2.896281, 25.832608], [2.404312, 2.906258, 33.472446], [2.401754, 2.913337, 41.089656], [1.289099, 1.538152, 28.053436], [1.273412, 1.559652, 35.674026], [1.276358, 1.574512, 43.294657], [4.110052, 1.257636, 27.463535], [4.099912, 1.266848, 35.079261], [4.101487, 1.280863, 42.681524], [1.549691, 4.370074, 28.048016], [1.553088, 4.386152, 35.674026], [1.563482, 4.400238, 43.296148], [4.381935, 4.085491, 27.460441], [4.379588, 4.093348, 35.079261], [4.378197, 4.100196, 42.670351], [5.163061, 5.402586, 22.053989], [5.235662, 5.568287, 29.660679], [5.230812, 5.573242, 37.280841], [5.216467, 5.564606, 44.871886], [3.248553, 2.743944, 29.66025], [3.248688, 2.746742, 37.280841], [3.295144, 2.743335, 44.923272], [-0.039674, 0.011609, 23.926481], [0.0, 0.0, 31.568248], [8e-05, 0.00192, 39.182771], [2.858801, 2.843288, 23.921763], [2.8265, 2.8265, 31.568248], [2.827233, 2.828996, 39.186413], [2.802286, 2.82491, 0.087678], [0.005701, -0.010232, 27.749841], [0.0, 0.0, 35.376643], [-0.009375, 0.002698, 42.982339], [2.830553, 2.806968, 27.749722], [2.8265, 2.8265, 35.376643], [2.840316, 2.848652, 43.002312], [2.86166, 5.463257, 25.883085], [2.856671, 5.498514, 33.472446], [2.85743, 5.50427, 41.08031], [5.631545, 2.649447, 25.833551], [5.622829, 2.672014, 33.472446], [5.626494, 2.676524, 41.082999], [2.7728, 0.244704, 22.079547], [2.799775, 0.145351, 29.667711], [2.796329, 0.154486, 37.280841], [2.79673, 0.212067, 44.870172], [0.030909, 2.973016, 29.656216], [0.030171, 2.980986, 37.280841], [0.042452, 2.993146, 44.895186]]}}, "run_times": ["r²SCAN relaxation of a strained layer in the DFT code, 4 runs (20 atoms): 38 to 99 s each on 16 vCPUs (AMD EPYC, Intel Xeon).", "r²SCAN bands and permittivity of a strained layer in the DFT code, 2 runs (20 atoms): 88 to 100 s each on 16 vCPUs (AMD EPYC, Intel Xeon).", "r²SCAN, HSE06, dielectric-dependent hybrid and spin–orbit levels of a strained layer in the DFT code, 2 runs (20 atoms): 138 to 155 s each on 16 vCPUs (AMD EPYC).", "r²SCAN relaxation of the superlattice (120 atoms): 302 s on 16 vCPUs (Intel Xeon)."]}